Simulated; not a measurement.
{"formula": "Ba3SeS2", "space_group": "P-3m1", "property": "spin–orbit splittings at the band edges", "method": {"name": "r²SCAN with spin–orbit coupling", "program": "dft", "known_error": "In our tests on 11 semiconductors with no atom heavier than tellurium, r²SCAN's split-off energies were typically 5% under the measured ones (in Carrier and Wei, arXiv:cond-mat/0403409), while its gaps are usually too narrow, and its spin splittings have had only one test against measurement (Sakano et al., arXiv:1205.3005)."}, "notes": ["The bands, and so the gap, were made self-consistent with spin–orbit coupling, with no atom moved.", "The crystal has an inversion, which with time reversal keeps every level twofold, so no band's spins are split.", "The remaining notes are on the crystal's structure and ground state.", "The gap in r²SCAN+rVV10 is typically 20 to 30% too narrow, by our tests."], "structure": {"cell": {"a": 4.569, "c": 11.198}, "sites": [["Ba", "1a", 0, 0, 0], ["Ba", "2d", "1/3", "2/3", 0.3261], ["Se", "1b", 0, 0, 0.5], ["S", "2d", "1/3", "2/3", 0.8369]], "relaxed_in": "r²SCAN+rVV10", "starting_structure": "a calculated one from the Open Quantum Materials Database"}, "values": {"r²SCAN_gap_without_the_coupling_eV": 2.43, "r²SCAN_gap_with_the_coupling_eV": 2.33, "valence_top_at": "Γ", "conduction_bottom_at": "M", "valence_split_off_energy_eV": 0.26, "valence_spin_splitting_meV": 0, "valence_spin_splitting_coefficient_α_eV_Å": 0, "conduction_spin_splitting_meV": 0, "conduction_spin_splitting_coefficient_α_eV_Å": 0}, "ground_state": {"method": "r²SCAN+rVV10", "program": "dft", "energy_above_hull_meV_per_atom": 4, "magnetic_order": "none"}, "notes_on_the_results": {"notes": ["Without the coupling, the valence edge at Γ has three levels within 60 meV. With it, the second pair of levels there lies 51 meV lower than the first, and the third 292 meV lower. That fits one threefold level which the crystal field has split, with a split-off energy of 261 meV, though the levels' orbitals weren't examined.", "Without the coupling, the conduction edge isn't a threefold level that lies clear of the other bands, so it gets no split-off energy."]}, "run_times": {"this_property": ["r²SCAN single point, 2 runs (6 atoms): 6 s (50 k-points) and 9 s (243 k-points) on 4 vCPUs (AMD EPYC).", "r²SCAN single point with band energies, 2 runs (6 atoms, 50 k-points): 7 s (bands at 20 k-points) and 13 s (bands at 52 k-points) on 4 vCPUs (AMD EPYC).", "r²SCAN+SOC single point with band energies (6 atoms, 50 k-points, with a search for the band edges over many further k-points): 12 s on 16 vCPUs (AMD EPYC).", "Together these used 5.5 vCPU-minutes."]}}